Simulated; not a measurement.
{"formula": "V2Rh3Pt3", "space_group": "P-6m2", "property": "electric field gradients and quadrupole couplings", "method": {"name": "r²SCAN", "program": "dft", "known_error": "These runs use the DFT code's usual PAW data, as the ground state did."}, "notes": ["The gradients are for atoms at rest. Vzz is the tensor's principal value of largest size. A coupling is the size of eQVzz/h, for the isotope's tabulated quadrupole moment Q (Stone, IAEA, INDC(NDS)-0833, 2021). A site's number counts its element's sites in the structure's order.", "Spin–orbit coupling is left out, which can move the gradients at and beside Pt. In our tests it moved some heavy elements' by next to nothing, and Bi's in Bi₂Se₃ by over half.", "We haven't compared a gradient at Pt with measurement, so the known error doesn't cover it.", "The gradients are those of the magnetic state, whose order, uneven filling of the orbitals or slight distortion can give a site a gradient or an asymmetry that the structure's symmetry forbids. Where it makes a site's atoms differ, the largest is given. An NQR line leaves out the hyperfine field of that order, which would split it.", "The remaining notes are on the crystal's structure and ground state.", "r²SCAN can give a metal moments that are too large, or that the real one lacks, and can choose the wrong order."], "caution": "Some of these results are doubtful; see the notes after them.", "structure": {"cell": {"a": 5.464, "c": 4.342}, "sites": [["V", "1a", 0, 0, 0], ["V", "1d", "1/3", "2/3", 0.5], ["Rh", "3j", 0.4975, 0.5025, 0], ["Pt", "3k", 0.8342, 0.1658, 0.5]], "relaxed_in": "r²SCAN", "starting_structure": "a calculated one from the Open Quantum Materials Database"}, "values": {"sites": {"V1": {"Vzz_1e21_V_per_m2": -1.33, "asymmetry": 0.0, "isotope": "51V", "quadrupole_coupling_size_MHz": 1.67, "highest_NQR_line_MHz": 0.357}, "V2": {"Vzz_1e21_V_per_m2": -1.71, "asymmetry": 0.0, "isotope": "51V", "quadrupole_coupling_size_MHz": 2.15, "highest_NQR_line_MHz": 0.461}, "Rh": {"Vzz_1e21_V_per_m2": 2.9, "asymmetry": 0.24}, "Pt": {"Vzz_1e21_V_per_m2": 4.22, "asymmetry": 0.74, "Vzz_axis": "at right angles to c (towards a neighbouring V)"}}}, "ground_state": {"method": "r²SCAN", "program": "dft", "energy_above_hull_meV_per_atom": 18, "magnetic_order": "ferrimagnetic", "kind_of_order_is_decided_in_this_method": false}, "notes_on_the_results": {"notes": ["By Löwdin's projections in the DFT code, Pt's d orbitals hold 8.88 electrons, and dxy + dx²−y² − (dxz + dyz)/2 − dz² is −0.01, with z along the axis of Vzz. These counts move charge from anions to cations, so they compare only between sites with like neighbours, and to about 0.03 electron. A positive imbalance makes Vzz more positive, but uneven p orbitals, which aren't counted, often outweigh it.", "The gradient at Pt is what is left of large parts that cancel.", "At V1, V2 and Rh, a coarser mesh of k-points may change the gradient by up to a quarter, or by 0.04 × 10²¹ V/m² where it is small.", "The remaining notes are on the crystal's structure and ground state.", "Another structure of this formula, one from OQMD in space group Pm, lies 17 meV per atom below the crystal.", "The magnetic order is undecided, since the lowest states are too close to rank with confidence."]}, "run_times": {"this_property": ["r²SCAN single point with electric field gradients (8 atoms, 4,275 k-points, spin-polarised): 2.0 min on 16 vCPUs (Intel Xeon).", "r²SCAN single point with electric field gradients on a coarser k-mesh as a check (8 atoms, 2,160 k-points, spin-polarised): 2.4 min on 4 vCPUs (Intel Xeon).", "r²SCAN single point (8 atoms, 972 k-points, spin-polarised): 8.1 min on 4 vCPUs (Intel Xeon).", "Together these used 74 vCPU-minutes."]}}